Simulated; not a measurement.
{"formula": "RhP3", "space_group": "Im-3", "property": "Bader charges", "method": {"name": "r²SCAN, with Bader's analysis of the density", "program": "our DFT code", "known_error": "In our tests on over 100 crystals, our DFT code's and VASP's mean charges of an element differed by 0.01 e in the median, and by about 0.3 e at most, in perchlorates, where our DFT code's match a calculation with all the electrons."}, "notes": ["A Bader charge is not an oxidation state: in a salt it's usually smaller, and in an alloy it also counts how the atoms share the space.", "Our own script averages the atoms' charges, and gives any maximum of the density on a bond between two like atoms of a non-metal or metalloid to those atoms.", "Electrons between the atoms, as in an electride, count as an atom's unless the density has a maximum there."], "caution": "The crystal's structure or ground state is in some doubt; see the notes after the results.", "structure": {"cell": {"a": 8.026}, "sites": [["Rh", "8c", 0.25, 0.25, 0.25], ["P", "24g", 0, 0.1396, 0.355]], "relaxed_in": "r²SCAN", "starting_structure": "a calculated one from the Materials Project"}, "values": {"mean_charges_e": {"Rh": 0.02, "P": -0.01}, "mean_basin_volumes_Å3": {"Rh": 15.7, "P": 16.2}}, "ground_state": {"method": "r²SCAN", "program": "our DFT code", "energy_above_hull_meV_per_atom": 0, "magnetic_order": "none"}, "notes_on_the_results": {"notes": ["The remaining notes are on the crystal's structure and ground state.", "The ground state's bands, in r²SCAN, touch or overlap only slightly, and that functional can close a real gap."]}, "run_times": {"this_property": ["Our DFT code, r²SCAN single point with Bader charges (16 atoms, 7×7×7 k-mesh): 17 s on 4 vCPUs (AMD EPYC)."]}}